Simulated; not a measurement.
{"formula": "LaYTe3", "space_group": "Cmcm", "property": "relaxed structure and formation energy", "method": {"name": "r²SCAN+rVV10", "program": "dft", "known_error": "On compounds with a large volume per atom in our tests, it missed measured formation enthalpies by 0.06 eV per atom and volumes by 1.7% on average. Its competing phases and elements may have used any of our builds. Put on one zero, their energies agreed within 0.13 meV per atom in nine of ten, but about one magnetic run in fifty ended in another state."}, "notes": ["A learned potential took the relaxation's first steps, and DFT finished it. No distortion of lower symmetry was looked for, except any that an order of spins or orbitals brings, so the crystal may be unstable against one.", "The values with spin–orbit coupling rest on a further run, with no atom moved. All the others leave it out.", "The hull is built from a list of measured and predicted phases of these elements, in the same method. Most of those were relaxed by a learned potential and then loosely by DFT, which in a few left the potential's cell as it was.", "In our tests the cohesive energies of 22 transition metals missed by 0.4 eV per atom on average, and a compound carries its elements' errors in proportion.", "A label such as Te1 counts that element's sites, in the structure's order.", "The formation energy is relative to double hcp La, hcp Y (ferromagnetic in r²SCAN+rVV10, unlike the real metal; the moments lower that metal by about 40 meV per Y atom) and trigonal Te.", "Our list of phases has no other structure of this formula, so none was compared.", "With spin–orbit coupling a gap in r²SCAN+rVV10 is usually too narrow, so it needn't be nearer the real one than the gap without."], "caution": "Some of these results are doubtful; see the notes after them.", "structure": {"cell": {"a": 4.362, "b": 14.216, "c": 10.85}, "sites": [["La", "4c", 0, 0.25, 0.25], ["Y", "4a", 0, 0, 0], ["Te", "4c", 0, 0.9134, 0.25], ["Te", "8f", 0, 0.3549, 0.562]], "relaxed_in": "r²SCAN+rVV10", "before_relaxation": {"source": "a calculated one from the Alexandria database", "space_group": "Cmcm", "cell": {"a": 4.376, "b": 14.3, "c": 10.903}, "sites": [["La", "4c", 0, 0.2496, 0.25], ["Y", "4a", 0, 0, 0], ["Te", "4c", 0, 0.9123, 0.25], ["Te", "8f", 0, 0.3544, 0.562]]}}, "values": {"formation_energy_eV_per_atom": -1.782, "energy_above_hull_meV_per_atom": 5, "cohesive_energy_eV_per_atom": 5.0, "band_gap_eV": 0.31, "gap_is_direct": false, "least_direct_gap_eV": 0.77, "density_g_per_cm3": 6.03, "volume_Å3_per_atom": 33.64, "magnetic_order": "none", "formation_energy_with_spin_orbit_eV_per_atom": -1.774, "band_gap_with_spin_orbit_eV": 0.14, "least_direct_gap_with_spin_orbit_eV": 0.66, "dimensions_of_bonding": 3, "is_polar": false, "nearest_neighbours_Å": {"Y–Te": 2.98, "La–Te": 3.19}, "neighbours": {"La": "8 Te (2 at 3.19, 4 at 3.34 and 2 at 3.70 Å)", "Y": "6 Te (2 at 2.98 and 4 at 3.08 Å) [YTe₆ octahedron, angles 86 to 94°]", "Te1": "2 Y at 2.98 Å and 2 La at 3.19 Å", "Te2": "2 Y at 3.08 Å and 3 La (2 at 3.34 and 1 at 3.70 Å)"}, "lowest_mixture_of_other_formulas": [{"formula": "La3YTe6", "space_group": "Pnnm", "share_of_atoms": 0.667, "formation_energy_eV_per_atom": -1.837, "structure_is_by_analogy": true}, {"formula": "Y2Te3", "space_group": "Fddd", "share_of_atoms": 0.333, "formation_energy_eV_per_atom": -1.685, "structure_is_from": "the Materials Project"}], "energy_above_that_mixture_meV_per_atom": 5}, "notes_on_the_results": {"notes": ["With a gap as narrow as this crystal's, r²SCAN+rVV10 can put the wrong valley lowest, as it does in Ge.", "Through its 8 Te, La shares faces with 2 La, edges with 4 La and 6 Y, and corners with 4 Y. Through its 6 Te, Y shares edges with 6 La and 2 Y, and corners with 4 La and 2 Y (Y–Te–Y 131°).", "The relaxed crystal is itself among the listed phases, one from Alexandria.", "No moments survive from a start with parallel spins.", "The band gap is indirect, from Γ to the zone-boundary point k = (0, 1, 0). The least direct gap lies at a point near k = (0, 0.5, 0). Here k is in the reciprocal axes of the conventional cell.", "In r²SCAN+rVV10, a gap as narrow as this crystal's is often half the real one, or less."]}, "run_times": {"relaxation_and_ground_state": ["The learned potential PET-MAD, first guess at the structure, which DFT may not use (10 atoms): 16 s on 4 vCPUs (AMD EPYC).", "r²SCAN+rVV10 single point, 4 runs (10 atoms): from 11 s (48 k-points) to 22 s (192 k-points) on 4 vCPUs (AMD EPYC), summing to 71 s.", "r²SCAN+rVV10 relaxation (10 atoms, 81 k-points, 5 steps): 7 s on 16 vCPUs (AMD EPYC).", "r²SCAN+rVV10 single point with band energies (10 atoms, 80 k-points, bands at 102 k-points): 13 s on 16 vCPUs (AMD EPYC).", "r²SCAN+rVV10 single point with band energies (10 atoms, 80 k-points, bands at 19 k-points): 14 s on 4 vCPUs (AMD EPYC).", "r²SCAN+rVV10+SOC single point with band energies, 2 runs (10 atoms, 48 k-points): 13 s (with a search for the band edges over many further k-points) and 17 s (bands at 12 k-points) on 16 vCPUs (AMD EPYC).", "Together these used 20 vCPU-minutes."]}}